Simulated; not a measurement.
{"formula": "Ba3Ag", "space_group": "Cmcm", "property": "a calculation that gave no result", "of": {"calculation": "magnetocrystalline anisotropy", "settings": {"functional": "r2SCAN", "self-consistent": false}}, "method": {"name": "magnetocrystalline anisotropy, for the crystal as relaxed in r²SCAN", "program": "dft"}, "notes": ["The remaining notes are on the crystal's structure and ground state.", "r²SCAN can give a metal moments that are too large, or that the real one lacks, and can choose the wrong order."], "caution": "The crystal's structure or ground state is in some doubt; see the notes after the results.", "structure": {"cell": {"a": 4.631, "b": 14.967, "c": 11.608}, "sites": [["Ba", "4c", 0, 0.0844, 0.25], ["Ba", "8f", 0, 0.3591, 0.0721], ["Ag", "4c", 0, 0.7526, 0.25]], "relaxed_in": "r²SCAN", "starting_structure": "a calculated one from the Alexandria database"}, "ground_state": {"method": "r²SCAN", "program": "dft", "energy_above_hull_meV_per_atom": 9, "magnetic_order": "ferromagnetic", "kind_of_order_is_decided_in_this_method": false}, "notes_on_the_results": {"notes": ["The anisotropy is not settled, since the spins' response to spin–orbit coupling could not be solved.", "The remaining notes are on the crystal's structure and ground state.", "The magnetic order is undecided, since a rougher run with opposed spins, which are slight within the atomic spheres, ended near or below parallel spins and wasn't followed up."]}, "run_times": {"this_calculation": ["r²SCAN single point with force-theorem magnetic anisotropy, stopped by an error (8 atoms, 96 k-points, spin-polarised): 7.6 min on 16 vCPUs (AMD EPYC)."]}}